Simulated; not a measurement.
{"formula": "Ni6RhZn", "space_group": "Fmmm", "property": "electric field gradients and quadrupole couplings", "method": {"name": "r²SCAN", "program": "our DFT code", "known_error": "In our tests on 74 crystals, none a known magnet or with a U, 83 quadrupole couplings lay typically 10% from the measured ones, but small ones can be far off, and in four salts with nearly degenerate d orbitals Fe's Mössbauer splittings were mostly 1.6 to 3 times too large."}, "notes": ["The gradients are for atoms at rest. Vzz is the tensor's principal value of largest size. A coupling is the size of eQVzz/h, for the isotope's tabulated quadrupole moment Q (Stone, IAEA, INDC(NDS)-0833, 2021). A site's number counts its element's sites in the structure's order.", "The gradients are those of the magnetic state, whose order, uneven filling of the orbitals or slight distortion can give a site a gradient or an asymmetry that the structure's symmetry forbids. Where it makes a site's atoms differ, the largest is given. An NQR line leaves out the hyperfine field of that order, which would split it.", "The remaining notes are on the crystal's structure and ground state.", "r²SCAN can give a metal moments that are too large, or that the real one lacks, and can choose the wrong order."], "caution": "Some of these results are doubtful; see the notes after them.", "values": {"sites": {"Ni1": {"Vzz_1e21_V_per_m2": -1.72, "asymmetry": 0.05, "isotope": "61Ni", "quadrupole_coupling_size_MHz": 6.74, "highest_NQR_line_MHz": 3.37}, "Ni2": {"Vzz_1e21_V_per_m2": -1.28, "asymmetry": 0.32, "isotope": "61Ni", "quadrupole_coupling_size_MHz": 5.0, "highest_NQR_line_MHz": 2.54}, "Rh": {"Vzz_1e21_V_per_m2": 3.88, "asymmetry": 0.56}, "Zn": {"Vzz_1e21_V_per_m2": -2.67, "asymmetry": 0.42, "Vzz_axis": "along a (towards a neighbouring Rh)", "isotope": "67Zn", "quadrupole_coupling_size_MHz": 7.86, "highest_NQR_line_MHz": 2.28}}}, "structure": {"cell": {"a": 5.034, "b": 7.088, "c": 10.124}, "sites": [["Ni", "8i", 0, 0, 0.2491], ["Ni", "16j", 0.25, 0.25, 0.1313], ["Rh", "4a", 0, 0, 0], ["Zn", "4b", 0, 0, 0.5]], "relaxed_in": "r²SCAN", "starting_structure": "a calculated one from the Alexandria database"}, "ground_state": {"method": "r²SCAN", "program": "our DFT code", "energy_above_hull_meV_per_atom": 56, "magnetic_order": "ferromagnetic"}, "notes_on_the_results": {"notes": ["The gradient at Ni1 and Ni2 is less sure than the known error says. In our repeats of gradients over 0.3 × 10²¹ V/m² that passed our other checks, our DFT code's and VASP's sizes differed by over a quarter at 17 of 48 sites of Ni and 12 of 44 of Ir, against 4% of all others.", "At Ni1, Ni2 and Rh, a coarser mesh of k-points may change the gradient by up to a quarter, or by 0.04 × 10²¹ V/m² where it is small."]}, "run_times": {"this_property": ["Our DFT code, r²SCAN single point with electric field gradients, 2 runs (8 atoms, spin-polarised): 1.9 min (2,592 k-points) and 3.9 min (4,096 k-points) on 16 vCPUs (Intel Xeon)."]}}